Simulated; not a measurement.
{"formula": "SmOF", "space_group": "R-3m", "property": "point defect", "of": {"defect": "Mg on Sm's site"}, "method": {"name": "HSE06 supercell at one k-point, with the atoms held where r²SCAN left them after a search in PBEsol, and corrected for its size", "program": "VASP 6.6.1, with our DFT code for the band gap and the permittivities, and pydefect 0.10.1 for the correction", "known_error": "Only two deep acceptors' levels were checked, which were 0.06 and 0.13 eV deeper than measured; it binds localised holes less deeply than our study in r²SCAN, by up to 2 eV in the widest gaps."}, "notes": ["Charges from +1 to −1 were calculated, in a supercell of 66 atoms whose images lie 10.3 Å apart. There, at one mean-value k-point, away from Γ, VASP relaxed eight defect structures with PBEsol, and then, with r²SCAN, the best at each charge that the defect held. A relaxation stops, often at its first step in the second functional, once it is predicted to gain under 4 meV more in the first or 8 meV in the second, and that gain is counted. One that runs out of steps may have up to 50 meV left. The size correction (after Kumagai and Oba) uses a static permittivity of 11.7 to 12.7 by axis.", "Only the nearest neighbours are listed, so longer bonds may be left out.", "The remaining notes are on the crystal's structure and ground state.", "Sm is calculated as trivalent, with its 4f electrons held in the core, so their moment and levels are left out. Its PAW file is pslibrary's, regenerated with an added f projector that was set by agreement with VASP.", "Sm's empty 4f level may really lie below the conduction band, and narrow the gap.", "The gap in r²SCAN is usually too narrow, unless a real 4f level lies inside it."], "caution": "Some of these results are doubtful; see the notes after them.", "values": {"host_band_gap_eV": 6.24, "stable_charges": [0, -1], "further_charges_may_be_stable": true, "transition_levels": [{"charges": "0/-1", "above_valence_band_eV": 0.91, "below_conduction_band_eV": 5.32}]}, "structure": {"cell": {"a": 3.898, "c": 19.401}, "sites": [["Sm", "6c", 0, 0, 0.2419], ["O", "6c", 0, 0, 0.1215], ["F", "6c", 0, 0, 0.3697]], "relaxed_in": "r²SCAN", "starting_structure": "a calculated one from the Materials Project"}, "ground_state": {"method": "r²SCAN", "program": "our DFT code", "energy_above_hull_meV_per_atom": 0, "magnetic_order_without_4f_moments": "none"}, "notes_on_the_results": {"notes": ["VASP then ran HSE06 on two of the defect's structures and on the perfect cell, with the atoms held. Those are the states that were stable in r²SCAN or might become so, and the hybrid hasn't tested any other charge. The valence-band top is the perfect cell's highest level, moved by r²SCAN's step from its k-point to the true top, and the gap of 6.2 eV is HSE06's by our DFT code. The 4f electrons of Sm are held in the core, so any band edge, level or trapping that they would bring is left out.", "As the Fermi level rises through the gap, the defect's charge goes from 0 to −1. (0/−1) lies 0.91 eV above the valence-band top and 5.32 eV below the conduction-band bottom. No positive state was found to be stable in the gap (but no starting structure put a second hole into the first one's distortion).", "Counting from the valence-band top, the study from r²SCAN's energies, in the same gap, has (0/−1) at 1.42 eV. That study's energy at a charge of 0 isn't plain r²SCAN's, whose self-interaction tends to spread a carrier. The trapped hole's energy is taken from its orbital, as calculated in the same structure without that carrier.", "At a charge of −1, it has 4 O at 2.05 to 2.10 Å, where Sm had 4 O at 2.33 Å and 4 F at 2.49 Å (of which 4 F are now 2.87 to 2.97 Å away), and lies 0.4 Å off the site. At a charge of 0, with one unpaired electron and 94% of the atoms' spin on two O, it has 4 O at 2.09 to 2.12 Å and 2 F at 2.45 to 2.61 Å, where Sm had 4 O at 2.33 Å and 4 F at 2.49 Å (of which 2 F are now 2.86 Å away), and lies 0.3 Å off the site.", "With self-interaction taken out, the study in r²SCAN traps a hole 1.42 eV from the valence-band top, at a charge of 0. Methods can differ by half an eV or more on such a carrier, even on one structure.", "HSE06 often makes so wide a gap too narrow, by a few tenths of an eV or, in the widest, by over 2 eV, so levels may lie further from one edge or both than is given, and one just inside the true gap may be missed."]}, "run_times": {"this_property": ["Our DFT code, r²SCAN single point (6 atoms, 108 k-points): 3 s on 4 vCPUs (Intel Xeon 6975P-C).", "Our DFT code, HSE06 single point with band energies (6 atoms, 64 k-points, bands at 2 k-points): 18 s on 16 vCPUs (Intel Xeon).", "Our DFT code, r²SCAN single point with band energies (6 atoms, 256 k-points, bands at 4 k-points): 9 s on 4 vCPUs (Intel Xeon Platinum 8259CL).", "Our DFT code, r²SCAN DFPT Γ-point phonons, permittivity and Born charges with their ground state (6 atoms, 108 k-points): 70 s on 4 vCPUs (AMD EPYC).", "pydefect, finite-size charge corrections, 15 runs: 1 to 3 s each on 4 vCPUs (AMD EPYC), summing to 30 s.", "Its runs, timed or not, include those on the perfect crystal, and the semilocal search for the defect's structures."]}}